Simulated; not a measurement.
{"formula": "BaTe", "space_group": "P6_3/mmc", "property": "point defect", "of": {"defect": "F on Te's site"}, "method": {"name": "r²SCAN+rVV10 supercell at one k-point, searched from several starting structures in PBEsol, corrected for its size, and set against HSE06's band edges", "program": "VASP 6.6.1, with our DFT code for the band edges and the permittivity, and pydefect 0.10.1 for the correction"}, "notes": ["Charges from +1 to −1 were calculated, in a supercell of 48 atoms whose images lie 9.6 Å apart. There, at one mean-value k-point, away from Γ, VASP relaxed 13 defect structures with PBEsol, and then, with r²SCAN+rVV10, the best at each charge that the defect held. A relaxation stops, often at its first step in the second functional, once it is predicted to gain under 4 meV more in the first or 8 meV in the second, and that gain is counted. One that runs out of steps may have up to 50 meV left. The size correction (after Kumagai and Oba) uses a static permittivity of 9.3 to 13.2 by axis.", "Only the nearest neighbours are listed, so longer bonds may be left out.", "The remaining notes are on the crystal's structure and ground state.", "The gap in r²SCAN+rVV10 is typically 20 to 30% too narrow, by our tests."], "caution": "Some of these results are doubtful; see the notes after them.", "values": {"host_band_gap_eV": 2.01, "stable_charges": [1, 0], "transition_levels": [{"charges": "+1/0", "above_valence_band_eV": 1.95, "below_conduction_band_eV": 0.06, "kind": "shallow donor"}], "formation_energy_with_fermi_level_at_valence_band_top_eV": {"+1": -0.51, "0": 1.44}, "formation_energy_with_fermi_level_in_mid_gap_eV": 0.49, "growth_for_these_energies": {"favours_the_defect": "most", "chemical_potentials_from_elements_at_0_K_eV": {"F": -6.32, "Te": -3.78}, "in_equilibrium_with": ["solid Ba₆Te₅ from Alexandria", "solid Ba₂TeF₂ from Alexandria"]}}, "structure": {"cell": {"a": 4.803, "c": 8.586}, "sites": [["Ba", "2c", "1/3", "2/3", 0.25], ["Te", "2a", 0, 0, 0]], "relaxed_in": "r²SCAN+rVV10", "starting_structure": "a calculated one from the Alexandria database"}, "ground_state": {"method": "r²SCAN+rVV10", "program": "our DFT code", "energy_above_hull_meV_per_atom": 79, "magnetic_order": "none"}, "notes_on_the_results": {"notes": ["Aligned by the mean electrostatic potential, HSE06's valence-band top lies 0.24 eV below r²SCAN+rVV10's, and its conduction-band bottom 0.24 eV above r²SCAN+rVV10's, whose gap is 1.53 eV with the supercell's settings. These values leave out spin–orbit coupling, which narrows the ground state's gap by 0.09 eV. Unless it is said below, a deep level stays put while those edges move, so its depth changes by that edge's shift.", "The level (+1/0) is shallow: no deeper state of its electron was found by a search that began in PBEsol, and a hydrogen-like model with a calculated band mass of 0.48 free-electron masses binds it by roughly 0.06 eV.", "At a charge of +1, it has 3 Ba at 2.67 to 2.74 Å, where Te had 6 Ba at 3.51 Å (of which 3 Ba are now 4.70 to 4.77 Å away), and lies 1.5 Å off the site.", "At a charge of −1 the extra electrons spread widely from each of the search's usual starting structures that settled in PBEsol, whose conduction band lies too low. So four distorted starting structures were relaxed again at a k-point where that band lies 0.20 eV higher. None gave a settled structure with those electrons localised in the gap. A DX centre isn't ruled out.", "With the Fermi level at the valence-band top, the formation energy is 3.92 eV at a charge of −1. By these runs that charge is never stable, and in a larger cell the defect may not keep it.", "F₂ is taken as no richer than at 1000 K and 1 bar, and all else is at 0 K. With the Fermi level less than 0.51 eV above the valence-band top its energy is below zero, so it would form until it had pushed the Fermi level back.", "The remaining notes are on the crystal's structure and ground state.", "The crystal lies 79 meV per atom above another structure of this formula, a measured one (COD 9008602) in space group Fm-3m."], "on_the_method": {"known_error": "Twenty donors' levels were 0.15 eV from measured ones on average, but the seven deeper than 0.1 eV were 0.4 off and the worst 1.4; formation energies were 0.5 eV off for Schottky and Frenkel pairs, nearly all in halides, and a like calculation of neutral oxygen vacancies was 0.8 eV off."}}, "run_times": {"this_property": ["Our DFT code, r²SCAN single point, 2 runs (4 atoms): 4 s (75 k-points) and 5 s (320 k-points) on 4 vCPUs (AMD EPYC).", "Our DFT code, r²SCAN single point with band energies, 3 runs (4 atoms): from 5 s (75 k-points, bands at 19 k-points) to 7 s (144 k-points, bands at 4 k-points) on 4 vCPUs, summing to 19 s.", "Our DFT code, HSE06 single point with band energies (4 atoms, 75 k-points, bands at 1 k-point): 20 s on 16 vCPUs (Intel Xeon).", "Our DFT code, r²SCAN DFPT Γ-point phonons, permittivity and Born charges with their ground state (4 atoms, 144 k-points, 405-point k-mesh for the density and further k-points of its own for the field's response): 99 s on 4 vCPUs (Intel Xeon).", "pydefect, finite-size charge corrections, 15 runs: 2 to 5 s each on 4 vCPUs, summing to 49 s.", "Its runs, timed or not, include those on the perfect crystal, and any on an element, but not those behind its hull of competing phases."]}}